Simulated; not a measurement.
{"formula": "Ba7La", "space_group": "Fm-3m", "property": "plasma frequency and Fermi velocity", "method": {"name": "r²SCAN", "program": "The DFT code and BoltzTraP2 26.3.1", "known_error": "In our tests on 28 metals, its plasma frequencies missed the measured ones by 13% in the median and were mostly too high, most of all in the magnets Fe and FeSn, at 1.7 and 2.6 times the measured."}, "notes": ["BoltzTraP2 interpolated the bands from 286 irreducible k-points. The sums over the Fermi surface are at 300 K, without spin–orbit coupling. The plasma frequency is Drude's, unscreened. All electrons are taken to have one mean free path λ, which isn't calculated. Correlations that make electrons heavier are left out.", "These are the figures of the magnetic order that is given, and can change much with that order.", "The remaining notes are on the crystal's structure and ground state.", "r²SCAN can give a metal moments that are too large, or that the real one lacks, and can choose the wrong order."], "caution": "The crystal's structure or ground state is in some doubt; see the notes after the results.", "values": {"plasma_frequency_eV": 2.08, "rms_fermi_velocity_1e5_m_per_s": 3.11, "resistivity_times_mean_free_path_1e-16_ohm_m2": 38.4, "spin_polarisation_of_current_percent": 42}, "structure": {"cell": {"a": 12.54}, "sites": [["Ba", "4a", 0, 0, 0], ["Ba", "24d", 0, 0.25, 0.25], ["La", "4b", 0.5, 0.5, 0.5]], "relaxed_in": "r²SCAN", "starting_structure": "a calculated one from the Alexandria database"}, "ground_state": {"method": "r²SCAN", "program": "dft", "energy_above_hull_meV_per_atom": 79, "magnetic_order": "ferromagnetic", "kind_of_order_is_decided_in_this_method": false}, "notes_on_the_results": {"notes": ["The mean plasma frequency is 1.75 eV for the majority spin and 1.12 eV for the minority spin, which add in squares. In these sums the two spins have 0.88 and 0.18 states per eV and atom, with root-mean-square velocities of 2.87 and 4.09 × 10⁵ m/s. With one relaxation time, the current's spin polarisation is 42%, in favour of the majority spin.", "The remaining notes are on the crystal's structure and ground state.", "The magnetic order is undecided, since the lowest states are too close to rank with confidence."]}, "run_times": {"this_property": ["r²SCAN single point with band energies, 9 runs (8 atoms, 6×6×6 k-mesh, spin-polarised): from 17 s (bands at 22 k-points) to 60 s (bands at 320 k-points) on 16 vCPUs, summing to 5.6 min.", "BoltzTraP2, band interpolation and Boltzmann transport, 5 runs (8 atoms, 20 bands): from 4 s (22 irreducible k-points) to 9 s (286 irreducible k-points) on 4 vCPUs (AMD EPYC), summing to 30 s.", "Together these used 92 vCPU-minutes."]}}